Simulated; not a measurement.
{"material": "amorphous Si₈₇O₇C₆ at 2.470 g/cm³", "family": "covalent amorphous films", "design": {"base": "Si", "second": "C", "second_percent": 6, "third": "O", "third_percent": 7, "fourth": null, "fourth_percent": 0, "packing": 104}, "nominal_atomic_percent": {"C": 6.0, "O": 7.0, "Si": 87.0}, "method": "One cell of this glass, which learned potentials quenched from the melt and DFT then relaxed. One cell's values scatter about the glass's. Springs hindered gas molecules from forming while it was hot, and O from bonding to C or H. The density is an input. So fast a quench leaves far more dangling bonds than a real film has, and the composition may really crystallise or unmix. VASP then calculated the cells in r²SCAN+rVV10 at one k-point, without spin. A cell counts as relaxed if no force is over 0.15 eV/Å. A learned potential proposes how the ions follow a strain or a field, and directions in which it slides are pinned. That can leave one cell's modulus a fifth too high. The moduli are Voigt's averages, an upper bound. Neighbours are counted within 0.4 Å of the sum of their covalent radii but not across four-membered rings, and their means are over the atoms other than hydrogen. The mean bond length averages each kind of bond's median, and leaves out bonds to hydrogen. The formation energy is from the elements' crystals and molecules, whose runs had their own cutoff and k-meshes, with no correction. The electrons' responses are plain r²SCAN's. The spectrum is of independent electrons on a finer mesh, with the empty bands raised by HSE06's shift. The index is at 633 nm, from ε∞ in a finite field, with that spectrum's dispersion. A defect's absorption can pull a cell's index below √ε∞.", "check_against_measurements": {"summary": "Against measurements on deposited films, at their measured densities, this method's mean error, and its root-mean-square error in a change, were: Young's modulus 15% high and 31% (9 cases, and 4 with no value); index 31% high and 76% (10 cases, and 7 with no value); dielectric constant κ 4% low and 23% (13 cases, and 1 with no value). Over amorphous materials of all sorts, they were 1% high and 2% for 50 bond lengths, and 1% high and 13% for 53 coordination numbers. The index did no better than predicting no change. No formation energy or thermal conductivity was compared.", "properties": {"Young's modulus": {"bar": "missed, with an error in a change of 31%, against a bar of 22% and 143% for predicting no change", "least_change_taken_as_resolved": "37%"}, "dielectric constant κ": {"bar": "missed, with an error in a change of 23%, against a bar of 15% and 40% for predicting no change", "least_change_taken_as_resolved": "27%"}, "mean bond length": {"bar": "missed, with an error in a change of 2.7% among films, against a bar of 2% and 22% for predicting no change", "least_change_taken_as_resolved": "4%"}, "mean coordination number": {"bar": "missed, with an error in a change of 13% (15% among films), against a bar of 10% and 69% for predicting no change", "least_change_taken_as_resolved": "17%"}}, "failed": {"refractive index": "an error in a change of 76%, against a bar of 3.5% and 18% for predicting no change"}}, "atoms_in_the_cell": {"C": 6, "O": 7, "Si": 87}, "density_g_per_cm3": 2.47, "youngs_modulus_gpa": 130.418, "mean_coordination": 3.86, "mean_bond_length_angstrom": 2.237, "formation_energy_ev_per_atom": -0.014, "pressure_gpa": 2.412, "bulk_modulus_gpa": 90.063, "shear_modulus_gpa": 51.809, "failures": [], "structure_from_the_learned_potential": {"cubic_cell_side_angstrom": 12.088, "positions_angstrom": {"C": [[0.577, 8.069, 5.402], [9.714, 8.234, 6.009], [11.877, 10.164, 7.539], [7.256, 8.967, 4.149], [10.395, 9.081, 3.406], [9.219, 10.868, 5.814]], "O": [[11.355, 2.052, 10.217], [8.227, 11.638, 0.934], [9.627, 0.66, 8.872], [10.128, 11.83, 11.311], [10.962, 11.336, 1.81], [9.666, 9.584, 0.553], [7.617, 11.839, 10.2]], "Si": [[2.483, 11.357, 9.179], [11.652, 9.141, 9.17], [7.076, 8.387, 0.149], [10.973, 7.79, 4.71], [10.031, 9.812, 7.017], [8.981, 9.442, 4.728], [12.072, 4.661, 6.182], [0.732, 1.482, 2.544], [5.617, 10.388, 7.242], [3.006, 7.339, 7.495], [7.003, 0.547, 3.972], [4.334, 0.688, 8.859], [2.181, 0.877, 0.862], [9.399, 9.486, 9.238], [8.355, 2.465, 6.76], [4.763, 7.931, 0.269], [1.917, 3.265, 3.479], [0.979, 9.742, 6.147], [4.764, 4.768, 10.115], [4.366, 10.969, 2.746], [4.927, 2.062, 7.099], [10.493, 1.935, 5.398], [5.356, 5.076, 5.638], [5.998, 8.449, 8.57], [10.892, 5.359, 4.271], [2.612, 8.982, 9.258], [0.842, 6.802, 6.785], [8.34, 6.951, 1.45], [6.692, 4.839, 8.89], [5.132, 4.623, 2.044], [3.878, 7.846, 5.228], [1.82, 7.537, 4.09], [0.967, 9.227, 10.97], [6.802, 2.53, 8.472], [4.926, 1.342, 4.861], [5.129, 6.315, 3.676], [0.447, 11.894, 8.036], [8.678, 0.428, 5.557], [11.033, 1.486, 8.747], [3.364, 9.6, 1.185], [0.065, 3.369, 10.761], [5.745, 1.94, 12.065], [3.621, 3.927, 6.782], [0.924, 11.832, 4.31], [8.365, 5.765, 10.147], [2.106, 5.081, 11.919], [8.538, 5.618, 4.798], [2.362, 11.073, 11.598], [1.121, 5.226, 9.763], [1.404, 8.933, 2.246], [6.452, 6.594, 7.152], [9.912, 5.604, 8.461], [4.275, 5.673, 0.13], [10.477, 3.464, 7.509], [10.766, 2.0, 1.567], [3.135, 5.284, 8.59], [0.505, 1.127, 6.094], [4.385, 0.942, 1.6], [6.913, 10.589, 0.876], [7.235, 3.743, 5.108], [7.783, 2.617, 3.131], [1.674, 3.135, 5.762], [9.199, 11.618, 9.967], [0.112, 7.888, 0.641], [7.286, 7.161, 3.5], [5.017, 11.069, 11.464], [11.702, 10.368, 2.966], [3.288, 11.689, 4.628], [11.829, 6.844, 8.818], [7.797, 8.051, 10.033], [8.694, 4.959, 0.247], [4.633, 8.985, 10.321], [3.406, 10.024, 6.252], [10.074, 3.11, 3.437], [6.324, 0.761, 10.162], [9.781, 11.204, 0.681], [8.81, 6.78, 6.743], [10.138, 8.406, 1.625], [0.361, 5.677, 1.113], [4.101, 2.545, 10.436], [4.153, 2.757, 3.095], [6.557, 10.443, 3.158], [10.89, 4.089, 0.493], [7.016, 3.559, 1.135], [0.993, 5.43, 3.279], [2.11, 2.748, 11.611], [6.096, 8.76, 5.637]]}}, "structure_relaxed_by_dft": {"cubic_cell_side_angstrom": 12.088, "positions_angstrom": {"C": [[0.555, 8.055, 5.431], [9.68, 8.198, 6.058], [11.842, 10.178, 7.532], [7.248, 8.92, 4.135], [10.36, 9.064, 3.425], [9.1, 10.812, 5.892]], "O": [[11.301, 2.068, 10.267], [8.056, 11.626, 0.891], [9.585, 0.663, 8.9], [10.019, 11.857, 11.36], [10.733, 11.421, 1.898], [9.584, 9.591, 0.595], [7.554, 11.784, 10.179]], "Si": [[2.569, 11.279, 8.54], [11.673, 9.2, 9.194], [7.038, 8.355, 0.135], [10.949, 7.809, 4.751], [9.989, 9.79, 7.064], [8.928, 9.404, 4.787], [0.011, 4.655, 6.236], [0.75, 1.462, 2.564], [5.705, 10.442, 7.172], [3.038, 7.355, 7.399], [7.026, 0.568, 3.976], [4.251, 0.78, 8.944], [2.238, 0.827, 0.927], [9.428, 9.463, 9.297], [8.458, 2.497, 6.702], [4.722, 7.942, 0.171], [1.918, 3.285, 3.461], [0.92, 9.776, 6.076], [4.767, 4.756, 10.12], [4.37, 10.941, 2.877], [4.981, 2.02, 7.139], [10.527, 1.841, 5.267], [5.423, 4.991, 5.685], [6.09, 8.382, 8.391], [10.989, 5.415, 4.325], [2.648, 8.978, 9.194], [0.85, 6.796, 6.814], [8.33, 6.934, 1.446], [6.764, 4.732, 9.02], [5.139, 4.619, 2.004], [3.903, 7.706, 5.067], [1.763, 7.588, 4.083], [1.078, 9.32, 10.922], [6.904, 2.477, 8.422], [4.967, 1.4, 4.876], [5.188, 6.201, 3.724], [0.377, 11.929, 8.008], [8.752, 0.405, 5.512], [10.999, 1.492, 8.792], [3.37, 9.513, 1.362], [0.096, 3.356, 10.75], [5.742, 1.909, 12.086], [3.655, 3.876, 6.798], [0.884, 11.743, 4.38], [8.429, 5.781, 10.191], [2.113, 5.055, 11.9], [8.598, 5.571, 4.785], [2.576, 10.987, 11.783], [1.182, 5.198, 9.729], [1.311, 9.008, 2.29], [6.523, 6.329, 7.298], [9.977, 5.603, 8.521], [4.273, 5.682, 0.12], [10.503, 3.483, 7.543], [10.807, 2.125, 1.623], [3.194, 5.32, 8.544], [0.516, 1.157, 6.081], [4.441, 0.935, 1.687], [6.77, 10.541, 0.831], [7.273, 3.7, 5.069], [7.798, 2.594, 3.073], [1.692, 3.147, 5.758], [9.154, 11.602, 9.976], [0.128, 7.978, 0.601], [7.312, 7.111, 3.511], [4.958, 11.007, 11.28], [11.568, 10.456, 3.005], [3.271, 11.795, 4.713], [11.885, 6.879, 8.876], [7.789, 8.043, 10.015], [8.733, 4.958, 0.262], [4.695, 8.935, 10.155], [3.31, 10.31, 6.503], [10.038, 3.19, 3.472], [6.336, 0.796, 10.141], [9.63, 11.207, 0.705], [8.843, 6.695, 6.764], [10.129, 8.402, 1.626], [0.399, 5.762, 1.082], [4.091, 2.564, 10.525], [4.162, 2.782, 3.1], [6.617, 10.447, 3.155], [10.935, 4.152, 0.47], [7.027, 3.568, 1.106], [1.024, 5.466, 3.238], [2.09, 2.709, 11.688], [5.783, 9.14, 5.287]]}}, "run_times": ["melt and quenches on learned NEPs in LAMMPS, and an anneal on PET-MAD-S 1.6, 6 runs (100 atoms): 2,539 to 5,620 s each on 4 vCPUs (AMD EPYC, Intel Xeon).", "r²SCAN+rVV10 relaxation in VASP, 6 runs (100 atoms): 649 to 1,998 s each on 16 vCPUs (AMD EPYC).", "r²SCAN response to a field in VASP, 3 runs (100 atoms): 2,168 to 2,847 s each on 16 vCPUs (AMD EPYC, Intel Xeon).", "r²SCAN+rVV10 force constants in VASP, 3 runs (100 atoms): 930 to 2,437 s each on 16 vCPUs (AMD EPYC, Intel Xeon).", "r²SCAN+rVV10 elastic constants in VASP, 6 runs (100 atoms): 1,059 to 2,644 s each on 16 vCPUs (AMD EPYC, Intel Xeon).", "HSE06 levels in VASP, 4 runs (100 atoms): 94 to 214 s each on 16 vCPUs (AMD EPYC).", "r²SCAN optical spectrum in VASP, 4 runs (100 atoms): 751 to 921 s each on 16 vCPUs (AMD EPYC, Intel Xeon).", "r²SCAN response to a field in VASP, with no result: 257 s on 16 vCPUs (AMD EPYC)."]}